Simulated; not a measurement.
{"formula": "GaZr5S8", "space_group": "C2/m", "property": "relaxed structure and formation energy", "method": {"name": "r²SCAN", "program": "dft", "known_error": "On compounds other than oxides and halides in our tests, it missed measured formation enthalpies by 0.06 eV per atom and volumes by 1.6% on average. Its competing phases and elements may have used any of our builds. Put on one zero, their energies agreed within 0.13 meV per atom in nine of ten, but about one magnetic run in fifty ended in another state."}, "notes": ["A learned potential took the relaxation's first steps, and DFT finished it. No distortion of lower symmetry was looked for, except any that an order of spins or orbitals brings, so the crystal may be unstable against one.", "The hull is built from a list of measured and predicted phases of these elements, in the same method. Most of those were relaxed by a learned potential and then loosely by DFT, which in a few left the potential's cell as it was.", "In our tests the cohesive energies of 22 transition metals missed by 0.4 eV per atom on average, and a compound carries its elements' errors in proportion.", "The states at the Fermi level are averaged over about 0.1 eV.", "A label such as Zr1 counts that element's sites, in the structure's order.", "Our list of phases has no other structure of this formula, so none was compared."], "caution": "Some of these results are doubtful; see the notes after them.", "values": {"formation_energy_eV_per_atom": -1.611, "energy_above_hull_meV_per_atom": 111, "cohesive_energy_eV_per_atom": 5.53, "band_gap_eV": 0.0, "states_at_fermi_level_per_eV_per_atom": 0.55, "unenhanced_sommerfeld_coefficient_mJ_per_K2_per_mol_of_atoms": 1.3, "density_g_per_cm3": 4.22, "volume_Å3_per_atom": 21.97, "magnetic_order": "none", "list_of_orders": [{"order": "parallel spins", "energy_meV_per_magnetic_atom": -1.5}, {"order": "no moments", "energy_meV_per_magnetic_atom": 0}], "dimensions_of_bonding": 3, "is_polar": false, "nearest_neighbours_Å": {"Zr–S": 2.55, "Ga–S": 3.49}, "neighbours": {"Ga": "10 S (4 at 3.49, 4 at 3.60 and 2 at 3.76 Å) and 2 Ga at 3.61 Å", "Zr1": "6 S (4 at 2.57 and 2 at 2.59 Å) [ZrS₆ octahedron]", "Zr2": "6 S (2 at 2.57, 2 at 2.60 and 2 at 2.64 Å) and 1 Zr at 3.29 Å [ZrS₆ octahedron, angles 85 to 93°]", "Zr3": "6 S at 2.55 to 2.65 Å and 3 Zr (1 at 3.29 and 2 at 3.43 Å) [ZrS₆ octahedron, angles 84 to 96°]", "S1": "4 Zr (2 at 2.57, 1 at 2.60 and 1 at 2.62 Å) and 1 Ga at 3.76 Å", "S2": "5 Zr (1 at 2.60, 2 at 2.64 and 2 at 2.65 Å)", "S3 and S4": "3 Zr at 2.55 to 2.59 Å and 2 Ga at 3.49 to 3.60 Å"}, "lowest_mixture_of_other_formulas": [{"formula": "Zr2S3", "space_group": "C2/m", "share_of_atoms": 0.893, "formation_energy_eV_per_atom": -1.866, "structure_is_by_analogy": true}, {"formula": "GaS", "space_group": "P6_3/mmc", "share_of_atoms": 0.071, "formation_energy_eV_per_atom": -0.777, "structure_is_from": "the Materials Project"}, {"formula": "Ga", "share_of_atoms": 0.036}], "energy_above_that_mixture_meV_per_atom": 111}, "structure": {"cell": {"a": 18.609, "b": 3.612, "c": 9.434, "beta": 104.03}, "sites": [["Ga", "2a", 0, 0, 0], ["Zr", "2d", 0, 0.5, 0.5], ["Zr", "4i", 0.1649, 0, 0.4904], ["Zr", "4i", 0.206, 0, 0.8494], ["S", "4i", 0.0759, 0, 0.6648], ["S", "4i", 0.2598, 0, 0.329], ["S", "4i", 0.3396, 0, 0.0012], ["S", "4i", 0.4116, 0, 0.6736]], "relaxed_in": "r²SCAN", "before_relaxation": {"source": "a guess, made by putting other elements into a known structure and scaling its cell", "space_group": "C2/m", "cell": {"a": 18.619, "b": 3.609, "c": 9.353, "beta": 104.54}, "sites": [["Ga", "2a", 0, 0, 0], ["Zr", "2d", 0, 0.5, 0.5], ["Zr", "4i", 0.1636, 0, 0.4921], ["Zr", "4i", 0.207, 0, 0.8508], ["S", "4i", 0.0759, 0, 0.6629], ["S", "4i", 0.2583, 0, 0.3314], ["S", "4i", 0.338, 0, 0.0039], ["S", "4i", 0.4117, 0, 0.6709]]}}, "notes_on_the_results": {"notes": ["Through its 10 S, Ga shares faces with 2 Ga and 2 Zr, edges with 6 Zr, and corners with 14 Zr. Through its 6 S, Zr1 shares edges with 4 Ga and 6 Zr, and corners with 4 Zr (Zr–S–Zr 133°). Through its 6 S, Zr2 shares a face with 1 Zr, edges with 1 Ga and 6 Zr, and corners with 3 Ga and 4 Zr (Zr–S–Zr 132 to 135°). Through its 6 S, Zr3 shares faces with 1 Ga and 1 Zr, edges with 4 Zr, and corners with 4 Ga and 6 Zr (Zr–S–Zr 132 to 135°).", "The formation energy is relative to α-Ga, ω-Zr (lower in r²SCAN than its usual form) and orthorhombic S₈.", "This is the lowest state found from eight collinear starts. The list's distances and energies, per magnetic atom, are from rougher runs with fewer k-points, on the structure relaxed from parallel spins. With the two compared states relaxed and with the full k-points, the lowest of them loses its moments. The atoms that count as magnetic here are 3/5 of the Zr."]}, "run_times": {"relaxation_and_ground_state": ["The learned potential PET-MAD, first guess at the structure, which DFT may not use (14 atoms): 16 s on 4 vCPUs (AMD EPYC).", "r²SCAN single point, 4 runs (14 atoms): from 14 s (120 k-points, light settings) to 30 s (40 k-points, spin-polarised) on 4 vCPUs (AMD EPYC), summing to 76 s.", "r²SCAN single point, 8 runs (spin-polarised, light settings): from 10 s (14 atoms, 120 k-points) to 50 s (28 atoms, 60 k-points) on 16 vCPUs (AMD EPYC), summing to 3.5 min.", "r²SCAN relaxation, 6 runs (14 atoms): from 19 s (144 k-points, spin-polarised, 2 steps) to 68 s (360 k-points, spin-polarised, 4 steps) on 16 vCPUs (AMD EPYC), summing to 3.5 min.", "r²SCAN single point with band energies (14 atoms, 192 k-points, bands at 204 k-points): 14 s on 16 vCPUs (AMD EPYC).", "Together these used 2.0 vCPU-hours."]}}